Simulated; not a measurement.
{"formula": "Ge", "space_group": "Fd-3m", "property": "relaxed structure and ground state", "method": {"name": "vdW-DF3-opt2", "program": "VASP 6.6.1", "in_general": "The crystal is relaxed with density functional theory in VASP, a plane-wave PAW code, using vdW-DF3-opt2, a nonlocal van der Waals functional, with spin. DFT starts from a learned potential's guess (PET-MAD or PET-OMat) where that lies near the starting structure, and from the starting structure too where the guess goes far. A few collinear magnetic orders are tried wherever a moment survives, and the relaxation keeps the starting symmetry unless such an order lowers it. All this is at 0 K, for perfectly ordered crystals, without zero-point energy, spin–orbit coupling or a Hubbard U. VASP gives the energies, forces and stresses, and our own optimiser moves the atoms and the cell, with the stress corrected for the finite cutoff."}, "values": {"volume_Å3_per_atom": 23.37, "density_g_per_cm3": 5.16, "formation_energy_eV_per_atom": 0.0, "band_gap_eV": 0.0, "magnetic_order": "none"}, "structure": {"origin_choice": 2, "cell": {"a": 5.718}, "sites": [["Ge", "8a", 0.125, 0.125, 0.125]], "relaxed_in": "vdW-DF3-opt2", "starting_structure": "a measured one from the Crystallography Open Database", "before_relaxation": {"space_group": "Fd-3m", "origin_choice": 2, "cell": {"a": 5.658}, "sites": [["Ge", "8a", 0.125, 0.125, 0.125]]}}, "measured": ["Measured at 298 K: a = 5.658 Å (Hom et al., Journal of Applied Crystallography, 1975; COD 9011999). The relaxed volume is 3.2% larger."], "notes_on_the_results": {"notes": ["Relaxed Ge: space group Fd-3m, 2 atoms in the primitive cell, 23.37 Å³ per atom, 5.16 g/cm³", "Neighbours: Ge has 4 Ge at 2.48 Å [tetrahedron].", "Formation energy: 0.000 eV per atom, from Ge (space group Fd-3m).", "Magnetism: no moments survive from a start with parallel spins.", "Band gap (vdW-DF3-opt2): none, or under 0.05 eV, as the valence and conduction bands touch or nearly do. The density of states at the Fermi level, averaged over about 0.1 eV, is under 0.02 per eV per atom."]}, "run_times": {"this_calculation": ["VASP, vdW-DF3-opt2 single point (2 atoms, 5×5×5 k-mesh, spin-polarised, light settings): 14 s on 16 vCPUs (AMD EPYC).", "The learned potential PET-OMat, finite-difference Hessian to precondition DFT's relaxation, 2 runs (2 atoms): 5 to 6 s each on 4 vCPUs (Intel Xeon).", "VASP, vdW-DF3-opt2 relaxation, 2 runs (2 atoms, 3 steps): 47 s (1,024 k-points) and 59 s (13×13×13 k-mesh) on 16 vCPUs.", "VASP, vdW-DF3-opt2 single point with band energies (2 atoms, 1,024 k-points, bands at 368 k-points): 42 s on 16 vCPUs (Intel Xeon).", "Together these used 44 vCPU-minutes."]}}